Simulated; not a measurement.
{"formula": "NH4PH2S2", "space_group": "Cmme", "property": "spin–orbit splittings at the band edges", "method": {"name": "r²SCAN with spin–orbit coupling", "program": "dft", "known_error": "In our tests on 11 semiconductors with no atom heavier than tellurium, r²SCAN's split-off energies were typically 5% under the measured ones (in Carrier and Wei, arXiv:cond-mat/0403409), while its gaps are usually too narrow, and its spin splittings have had only one test against measurement (Sakano et al., arXiv:1205.3005)."}, "notes": ["The bands, and so the gap, were made self-consistent with spin–orbit coupling, with no atom moved.", "The crystal has an inversion, which with time reversal keeps every level twofold, so no band's spins are split.", "Coordinates of k are in the reciprocal axes of the conventional cell.", "The remaining notes are on the crystal's structure and ground state.", "In a crystal of molecules, the gap in r²SCAN+rVV10 was typically 35 to 45% narrower than by G₀W₀ in our tests."], "structure": {"cell": {"a": 8.581, "b": 13.605, "c": 4.166}, "sites": [["N", "4a", 0.25, 0, 0], ["H", "8n", 0.1267, 0.25, 0.0771], ["H", "16o", 0.1812, 0.0439, 0.8565], ["P", "4g", 0, 0.25, 0.2924], ["S", "8m", 0, 0.1207, 0.5216]], "relaxed_in": "r²SCAN+rVV10", "starting_structure": "a calculated one, made by putting other elements into a structure from the Materials Project or the Crystallography Open Database and relaxing it with the learned potential PET-OMat"}, "values": {"r²SCAN_gap_without_the_coupling_eV": 3.42, "r²SCAN_gap_with_the_coupling_eV": 3.42, "valence_top_at": "zone-boundary point k = (0, 1, 0)", "conduction_bottom_at": "Γ", "valence_spin_splitting_meV": 0, "valence_spin_splitting_coefficient_α_eV_Å": 0, "conduction_spin_splitting_meV": 0, "conduction_spin_splitting_coefficient_α_eV_Å": 0}, "ground_state": {"method": "r²SCAN+rVV10", "program": "dft", "energy_above_hull_meV_per_atom": 0, "magnetic_order": "none"}, "notes_on_the_results": {"notes": ["Without the coupling, neither edge is a threefold level that lies clear of the other bands, so no split-off energy is given."]}, "run_times": {"this_property": ["r²SCAN single point, 2 runs (20 atoms): 8 s (54 k-points) and 12 s (150 k-points) on 4 vCPUs (Intel Xeon).", "r²SCAN single point with band energies (20 atoms, 54 k-points, bands at 70 k-points): 9 s on 16 vCPUs (Intel Xeon).", "r²SCAN single point with band energies (20 atoms, 54 k-points, bands at 30 k-points): 12 s on 4 vCPUs (Intel Xeon).", "r²SCAN+SOC single point with band energies (20 atoms, 54 k-points, with a search for the band edges over many further k-points): 7 s on 16 vCPUs (Intel Xeon).", "Together these used 6.4 vCPU-minutes."]}}